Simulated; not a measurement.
{"formula": "Li2SrTa2O7", "space_group": "Cmcm", "property": "dielectric response", "method": {"name": "r²SCAN perturbation theory, at 0 K", "program": "dft", "known_error": "In our tests against measurements, in r²SCAN, electronic permittivities under 5, in transition metals' compounds, were typically 10% off (4 crystals), and static ones over 40 were from 6 to 130% too high, the largest worst (8, mostly measured at room temperature)."}, "notes": ["The indices and the reflectance, at normal incidence, hold well below the gap and above the vibrations, and the polarisability is by Clausius and Mossotti's relation. A single permittivity is a mean over directions, and the single index and the reflectance follow from the mean electronic permittivity. The principal indices are listed lowest first, and the birefringence is their spread.", "Tensors have x along a and y in the plane of a and b, and a Born tensor is that of the atom at its site's listed position, with a row for each direction of the field. An element's sites are numbered in the structure's order.", "The listed frequencies are harmonic, at Γ and transverse, with each degenerate set given once. Stability away from Γ wasn't calculated.", "The values leave out spin–orbit coupling.", "The remaining notes are on the crystal's structure and ground state.", "The gap in r²SCAN is typically 20 to 30% too narrow, by our tests."], "structure": {"cell": {"a": 18.1, "b": 5.586, "c": 5.576}, "sites": [["Li", "8e", 0.24, 0, 0], ["Sr", "4c", 0, 0.2449, 0.25], ["Ta", "8g", 0.1155, 0.7463, 0.25], ["O", "4c", 0, 0.7911, 0.25], ["O", "8e", 0.115, 0, 0], ["O", "8e", 0.4044, 0, 0], ["O", "8g", 0.2182, 0.7202, 0.25]], "relaxed_in": "r²SCAN", "starting_structure": "a calculated one from the Materials Project"}, "values": {"static_permittivity": 48.3, "electronic_permittivity": 4.23, "ionic_permittivity": 44.1, "refractive_index": 2.06, "principal_refractive_indices": [2.005, 2.081, 2.084], "birefringence": 0.079, "reflectance_below_the_gap": 0.12, "electronic_polarisability_Å3_per_formula_unit": 17.5, "static_permittivity_tensor": [[21.5, 0, 0], [0, 51.8, 0], [0, 0, 71.8]], "electronic_permittivity_tensor": [[4.02, 0, 0], [0, 4.34, 0], [0, 0, 4.33]], "born_charges_e": [{"site": "Li", "mean": 1.12, "tensor": [[1.34, 0, 0], [0, 1.01, 0.05], [0, -0.02, 1.01]]}, {"site": "Sr", "mean": 2.39, "tensor": [[2.13, 0, 0], [0, 2.55, 0], [0, 0, 2.5]]}, {"site": "Ta", "mean": 7.21, "tensor": [[6.32, -0.08, 0], [0.45, 7.66, 0], [0, 0, 7.63]]}, {"site": "O1", "mean": -2.8, "tensor": [[-4.3, 0, 0], [0, -2.09, 0], [0, 0, -2.01]]}, {"site": "O2", "mean": -2.95, "tensor": [[-1.46, 0, 0], [0, -3.68, 2.05], [0, 2.2, -3.73]]}, {"site": "O3", "mean": -2.94, "tensor": [[-1.44, 0, 0], [0, -3.71, -2.0], [0, -1.92, -3.66]]}, {"site": "O4", "mean": -2.23, "tensor": [[-3.68, 0.17, 0], [0.23, -1.52, 0], [0, 0, -1.5]]}], "infrared_active_frequencies_cm-1": [79, 133, 134, 142, 153, 158, 182, 217, 219, 227, 231, 235, 279, 291, 300, 331, 378, 425, 437, 446, 471, 557, 583, 596, 629, 720, 793, 921], "permittivity_that_each_adds": [6.9, 5.59, 9.3, 2.71, 6.78, 0.0, 0.0, 0.76, 3.15, 1.22, 1.27, 1.67, 0.5, 1.34, 0.24, 0.07, 0.36, 0.01, 0.12, 0.02, 0.06, 0.58, 0.72, 0.66, 0.0, 0.0, 0.06, 0.0], "other_optical_frequencies_cm-1": [70, 72, 95, 111, 118, 119, 125, 137, 137, 143, 156, 210, 214, 231, 240, 244, 255, 257, 276, 287, 313, 322, 327, 358, 364, 388, 392, 396, 399, 429, 438, 450, 452, 456, 494, 571, 582, 623, 717, 798, 923], "highest_polar_longitudinal_frequency_cm-1": 921}, "measured": ["The measured static permittivity is 24.2, by microwave dielectric measurement, on a polycrystal (from a paper on the web site osti.gov).", "A static permittivity can change greatly with temperature where a phonon is soft."], "ground_state": {"method": "r²SCAN", "program": "dft", "energy_above_hull_meV_per_atom": 0, "magnetic_order": "none"}, "notes_on_the_results": {"notes": ["Of the 44.1 that the ions add to the mean permittivity, 9.30 comes from the vibration at 134 cm⁻¹ (kinetic energy 37% O, 36% Ta and 22% Sr), 6.90 from that at 79 cm⁻¹ (72% O and 26% Sr) and 6.78 from that at 153 cm⁻¹ (46% O, 41% Sr and 10% Li). The polar vibrations' mean frequency, weighted by what each adds and taken over inverse squares, is 132 cm⁻¹.", "The lowest optical vibration's kinetic energy is 88% Ta and 11% O, and the highest one's 99% O.", "The structure's symmetry forbids piezoelectricity."]}, "run_times": {"this_property": ["r²SCAN DFPT Γ-point phonons, permittivity and Born charges with their ground state (24 atoms, 75 k-points, further k-points of its own for the field's response): 67 s on 16 vCPUs (AMD EPYC)."]}}